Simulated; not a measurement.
{"formula": "Sr3AlAs3", "space_group": "Cmce", "property": "point defect", "of": {"defect": "Si on Al's site"}, "method": {"name": "DD-RSH-CAM supercell at one k-point, with the atoms held where r²SCAN+rVV10 left them after a search in PBEsol, and corrected for its size", "program": "VASP 6.6.1, with our DFT code for the band gap and the permittivities, and pydefect 0.10.1 for the correction", "known_error": "Seventeen donors' levels were 0.19 eV from measured ones on average, but the six deeper than 0.1 eV were 0.4 off and the worst 1.7."}, "notes": ["Charges from +1 to −1 were calculated, in a supercell of 56 atoms whose images lie 10.1 Å apart. There, at one mean-value k-point, away from Γ, VASP relaxed ten defect structures with PBEsol, and then, with r²SCAN+rVV10, the best at each charge that the defect held. A relaxation stops, often at its first step in the second functional, once it is predicted to gain under 4 meV more in the first or 8 meV in the second, and that gain is counted. One that runs out of steps may have up to 50 meV left. The size correction (after Kumagai and Oba) uses a static permittivity of 14.7 to 16.5 by axis.", "Only the nearest neighbours are listed, so longer bonds may be left out.", "The remaining notes are on the crystal's structure and ground state.", "The gap in r²SCAN+rVV10 is typically 20 to 30% too narrow, by our tests."], "caution": "Some of these results are doubtful; see the notes after them.", "structure": {"cell": {"a": 19.129, "b": 6.564, "c": 12.688}, "sites": [["Sr", "8f", 0, 0.174, 0.1512], ["Sr", "16g", 0.1769, 0.1877, 0.8687], ["Al", "8d", 0.4153, 0, 0], ["As", "8f", 0, 0.2096, 0.3976], ["As", "16g", 0.1586, 0.2042, 0.6201]], "relaxed_in": "r²SCAN+rVV10", "starting_structure": "a measured one from the Crystallography Open Database"}, "values": {"host_band_gap_eV": 1.74, "stable_charges": [1, 0], "transition_levels": [{"charges": "+1/0", "above_valence_band_eV": null, "below_conduction_band_eV": null}]}, "ground_state": {"method": "r²SCAN+rVV10", "program": "our DFT code", "energy_above_hull_meV_per_atom": 0, "magnetic_order": "none"}, "notes_on_the_results": {"notes": ["VASP then ran DD-RSH-CAM on three of the defect's structures and on the perfect cell, with the atoms held. Those are the states that were stable in r²SCAN or might become so, and the hybrid hasn't tested any other charge. The valence-band top is the perfect cell's highest level, moved by r²SCAN's step from its k-point to the true top, and the gap of 1.7 eV is DD-RSH-CAM's by our DFT code. DD-RSH-CAM's share of exact exchange falls from 100% at short range to 13% at long range, which is the inverse of the crystal's electronic permittivity, and is half way between at 0.4 Å.", "A carrier that is widely spread in r²SCAN isn't shown to be localised in the hybrid. In so small a cell its exchange with itself and the size correction then make its level too deep, so that isn't settled.", "As the Fermi level rises through the gap, the defect's charge goes from +1 to 0. (+1/0) isn't settled, and came out 1.73 eV above the valence-band top and 0.01 eV below the conduction-band bottom. No negative state was found to be stable in the gap (though the crossing (0/−1) lies only 0.16 eV inside the conduction band).", "Counting from the valence-band top, the study from r²SCAN+rVV10's energies, in HSE06's gap of 1.6 eV, has (+1/0) not settled.", "At a charge of +1, it has 4 As at 2.37 to 2.40 Å, where Al had 4 As at 2.48 Å. At a charge of 0, with one unpaired electron, it has 4 As at 2.42 to 2.45 Å, where Al had 4 As at 2.48 Å.", "At a charge of 0 the structure wasn't relaxed in the hybrid, and may spread the electron too far in so polar a crystal, so its level may be deeper.", "The remaining notes are on the crystal's structure and ground state.", "Learned potentials relaxed some other structures of this formula and put them higher, and DFT didn't calculate them, so one may still be lower."]}, "run_times": {"this_property": ["Our DFT code, r²SCAN DFPT permittivity and Born charges with their ground state (28 atoms, 45 k-points, further k-points of its own for the field's response): 3.3 min on 16 vCPUs (AMD EPYC).", "Our DFT code, RPA@r²SCAN dielectric matrix at one q-point with its ground state (28 atoms, 3 k-points, 3,323 empty bands, 100 eV screening cutoff): 9.1 min on 16 vCPUs (Intel Xeon).", "Our DFT code, DD-RSH-CAM single point (28 atoms, 12 k-points): 3.2 min on 32 vCPUs (AMD EPYC).", "Our DFT code, r²SCAN single point (28 atoms, 12 k-points): 18 s on 4 vCPUs (AMD EPYC).", "Our DFT code, r²SCAN single point (28 atoms, 48 k-points): 16 s on 16 vCPUs (AMD EPYC).", "Our DFT code, r²SCAN single point with band energies (28 atoms, 12 k-points, bands at 31 k-points): 17 s on 16 vCPUs (AMD EPYC).", "Our DFT code, r²SCAN single point with band energies (28 atoms, 12 k-points, bands at 4 k-points): 22 s on 4 vCPUs (AMD EPYC).", "Our DFT code, HSE06 single point (28 atoms, 12 k-points): 2.5 min on 32 vCPUs (AMD EPYC).", "Our DFT code, r²SCAN single point with band energies (28 atoms, 45 k-points, bands at 4 k-points): 46 s on 4 vCPUs (Intel Xeon 6975P-C).", "Our DFT code, r²SCAN DFPT Γ-point phonons, permittivity and Born charges with their ground state (28 atoms, 45 k-points, further k-points of its own for the field's response): 18 min on 16 vCPUs (AMD EPYC).", "pydefect, finite-size charge corrections, 16 runs: 2 to 4 s each on 4 vCPUs, summing to 41 s.", "Its runs, timed or not, include those on the perfect crystal, and the semilocal search for the defect's structures."]}}